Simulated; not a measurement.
{"formula": "Cu12As4S13", "space_group": "I-43m", "property": "vacancy", "of": {"defect": "S vacancy", "charge": 0}, "method": {"name": "r²SCAN supercell, relaxed in a fixed cell", "program": "dft", "known_error": "In 25 pure metals the vacancy's energy was 0.3 eV from the measured one on average and up to 1.1 eV off; no alloy or metallic compound was checked, and of magnetic compounds only two oxides, whose O vacancies were 0.3 and 0.9 eV too high."}, "notes": ["An element's sites are numbered in the order in which the structure lists them."], "caution": "The crystal's structure or ground state is in some doubt; see the notes after the results.", "values": {"formation_energy_with_its_atom_put_in_its_element_eV": null, "element_as": null, "change_of_net_moment_muB": null}, "structure": {"cell": {"a": 10.147}, "sites": [["Cu", "12d", 0.25, 0.5, 0], ["Cu", "12e", 0.2218, 0, 0], ["As", "8c", 0.2366, 0.2366, 0.2366], ["S", "2a", 0, 0, 0], ["S", "24g", 0.1199, 0.1199, 0.6399]], "relaxed_in": "r²SCAN", "starting_structure": "a calculated one from the Materials Project"}, "ground_state": {"method": "r²SCAN", "program": "dft", "energy_above_hull_meV_per_atom": 15, "magnetic_order": "ferromagnetic", "kind_of_order_is_decided_in_this_method": false}, "notes_on_the_results": {"notes": ["Its energy isn't settled. Of the 31 atoms over 5.1 Å away, it moves 1 by more than the 0.5 Å that is allowed. The largest such move is Cu's 0.81 Å, so the supercell may be too small for it, or the crystal unstable. In a supercell of 58 atoms that repeats every 10.1 Å, the calculation gave 1.50 eV for the vacancy on S2, against orthorhombic S₈ (space group Fddd). The vacancy is set against the supercell relaxed without it, which lies 0.04 eV under the undistorted crystal. A lone vacancy's energy in this crystal may be very different, so nothing here counts as a value. A learned potential (PET-OMat) finds the crystal itself ready to distort, as DFT does, so DFT started from the undistorted crystal. Other minima weren't looked for, and one may be lower.", "The remaining notes are on the crystal's structure and ground state.", "The magnetic order is undecided, since the lowest states are too close to rank with confidence. DFT often gives a metal weak moments that the real one lacks, so this one's may not be real.", "The ground state's Fermi level lies about 0.3 eV below a gap of about 1.3 eV, with 2 holes between them for every 29 atoms."]}, "run_times": {"this_property": ["The learned potential PET-OMat, relaxations of a supercell with a vacancy (57 atoms, 2 defect positions): 90 s on 16 vCPUs (AMD EPYC).", "r²SCAN relaxation in a fixed cell, 6 runs (3×3×3 k-mesh, spin-polarised): from 56 s (57 atoms, 7 steps) to 7.1 min (57 atoms, 13 steps) on 16 vCPUs (AMD EPYC), summing to 27 min.", "r²SCAN single point, 4 runs: from 52 s (29 atoms, 256 k-points, spin-polarised) to 2.8 min (58 atoms, 128 k-points) on 16 vCPUs (AMD EPYC), summing to 6.9 min.", "r²SCAN single point, 2 runs (29 atoms, 54 k-points, spin-polarised): 55 to 62 s each on 4 vCPUs (AMD EPYC).", "Together these used 9.7 vCPU-hours.", "Its runs, timed or not, include those on the perfect crystal, but not any shared ones behind its element's energy."]}}